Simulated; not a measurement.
{"formula": "Ba3Ag2Au3", "space_group": "Cmcm", "property": "plasma frequency and Fermi velocity", "method": {"name": "r²SCAN", "program": "The DFT code and BoltzTraP2 26.3.1", "known_error": "In our tests on 28 metals, its plasma frequencies missed the measured ones by 13% in the median and were mostly too high, most of all in the magnets Fe and FeSn, at 1.7 and 2.6 times the measured."}, "notes": ["BoltzTraP2 interpolated the bands from 574 irreducible k-points. The sums over the Fermi surface are at 300 K, without spin–orbit coupling. The plasma frequency is Drude's, unscreened. All electrons are taken to have one mean free path λ, which isn't calculated. Correlations that make electrons heavier are left out."], "values": {"plasma_frequency_eV": 2.5, "rms_fermi_velocity_1e5_m_per_s": 4.23, "resistivity_times_mean_free_path_1e-16_ohm_m2": 36.0, "lowest_plasma_frequency_eV": 2.25, "highest_plasma_frequency_eV": 2.78, "resistivity_times_mean_free_path_along_best_axis_1e-16_ohm_m2": 29.5, "resistivity_times_mean_free_path_along_worst_axis_1e-16_ohm_m2": 43.8}, "structure": {"cell": {"a": 4.793, "b": 11.913, "c": 16.916}, "sites": [["Ba", "4c", 0, 0.1075, 0.25], ["Ba", "8f", 0, 0.3845, 0.0933], ["Ag", "8f", 0, 0.3187, 0.612], ["Au", "4c", 0, 0.8185, 0.25], ["Au", "8f", 0, 0.0959, 0.0498]], "relaxed_in": "r²SCAN", "starting_structure": "a calculated one from the Alexandria database"}, "ground_state": {"method": "r²SCAN", "program": "dft", "energy_above_hull_meV_per_atom": 16, "magnetic_order": "none"}, "notes_on_the_results": {"notes": ["The plasma frequency is 2.78 eV along c, 2.43 along a and 2.25 along b, with a root mean square of 2.50. On their own k-mesh, these sums have 0.40 states per eV and atom at the Fermi level.", "The resistivity times λ is 29.5 × 10⁻¹⁶ Ω m² along c, 37.5 along a and 43.8 along b, with a harmonic mean of 36.0."]}, "run_times": {"this_property": ["r²SCAN single point with band energies, 7 runs (16 atoms, 120 k-points): from 17 s (bands at 96 k-points) to 1.7 min (bands at 320 k-points) on 16 vCPUs, summing to 6.5 min.", "BoltzTraP2, band interpolation and Boltzmann transport, 4 runs (16 atoms, 8 bands): from 2 s (42 irreducible k-points) to 3 s (574 irreducible k-points) on 4 vCPUs (AMD EPYC), summing to 10 s.", "Together these used 1.7 vCPU-hours."]}}